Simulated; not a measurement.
{"formula": "FeGa5", "space_group": "I4/mcm", "property": "vacancy", "of": {"defect": "Ga vacancy", "site": ["Ga", "16l", 0.1523, 0.6523, 0.1458], "charge": 0}, "method": {"name": "r²SCAN supercell, relaxed in a fixed cell", "program": "dft", "known_error": "In 25 pure metals the vacancy's energy was 0.3 eV from the measured one on average and up to 1.1 eV off; no alloy or metallic compound was checked, and of magnetic compounds only two oxides, whose O vacancies were 0.3 and 0.9 eV too high."}, "notes": ["It is in a ferromagnetic supercell of 60 atoms that repeats every 9.5 Å.", "An element's sites are numbered in the order in which the structure lists them.", "The remaining notes are on the crystal's structure and ground state.", "r²SCAN puts the magnetic metals Cr, Fe and Co too low in energy beside many of their compounds, so one that has been made can seem unstable, most of all where that element is among its competing phases.", "r²SCAN can give a metal moments that are too large, or that the real one lacks, and can choose the wrong order."], "caution": "Some of these results are doubtful; see the notes after them.", "structure": {"cell": {"a": 6.342, "c": 9.541}, "sites": [["Fe", "4a", 0, 0, 0.25], ["Ga", "4c", 0, 0, 0], ["Ga", "16l", 0.1523, 0.6523, 0.1458]], "relaxed_in": "r²SCAN", "starting_structure": "a guess, made by putting other elements into another crystal's structure, and relaxing or resizing it with learned potentials"}, "values": {"formation_energy_with_its_atom_put_in_its_element_eV": 0.46, "the_same_with_no_atom_moved_eV": 1.03, "element_as": "α-Ga (space group Cmce)", "change_of_net_moment_muB": -0.4}, "ground_state": {"method": "r²SCAN", "program": "dft", "energy_above_hull_meV_per_atom": 57, "magnetic_order": "ferromagnetic"}, "notes_on_the_results": {"notes": ["Of the sites that DFT relaxed, the cheapest is Ga2.", "Relaxing moves the nearest atoms: 2 Fe by 0.10 Å outwards; 7 Ga by between 1.33 Å inwards and 0.22 Å outwards. The distances that shorten by 0.4 Å or more, to under 3.6 Å, are 2 Ga–Ga from 3.40 to 2.76 Å and 2 Ga–Ga from 4.15 to 3.21 Å.", "A learned potential (PET-OMat) gave DFT its first guesses, and found no other low minimum by pushing the atoms around this vacancy. From the undistorted crystal, DFT reached the same energy. Also relaxed: Ga1, 0.85 eV higher (its largest move is Ga's 0.19 Å). That comparison is only on the relaxation's coarser k-points.", "The crystal lies above a mixture that has elemental Ga, so Ga's chemical potential in it may be above the element's, which would raise the energy by as much."]}, "run_times": {"this_property": ["The learned potential PET-OMat, relaxations of a supercell with a vacancy (59 atoms, 2 defect positions): 52 s on 16 vCPUs (AMD EPYC).", "r²SCAN relaxation in a fixed cell, 4 runs (3×3×3 k-mesh, spin-polarised): from 47 s (59 atoms, 4 steps) to 6.5 min (59 atoms, 9 steps) on 16 vCPUs (AMD EPYC), summing to 14 min.", "r²SCAN single point, 3 runs (spin-polarised): from 36 s (59 atoms, 3×3×3 k-mesh) to 1.8 min (12 atoms, 800 k-points) on 16 vCPUs (AMD EPYC), summing to 3.9 min.", "r²SCAN single point (12 atoms, 135 k-points, spin-polarised): 16 s on 4 vCPUs (AMD EPYC).", "r²SCAN single point (59 atoms, 160 k-points, spin-polarised): 7.0 min on 32 vCPUs (AMD EPYC).", "Together these used 8.8 vCPU-hours.", "Its runs, timed or not, include those on the perfect crystal, but not any shared ones behind its element's energy."]}}